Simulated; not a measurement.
{"formula": "Ti2SnN", "space_group": "R3m", "property": "plasma frequency and Fermi velocity", "method": {"name": "r²SCAN", "program": "The DFT code and BoltzTraP2 26.3.1", "known_error": "In our tests on 28 metals, its plasma frequencies missed the measured ones by 13% in the median and were mostly too high, most of all in the magnets Fe and FeSn, at 1.7 and 2.6 times the measured."}, "notes": ["BoltzTraP2 interpolated the bands from 438 irreducible k-points. The sums over the Fermi surface are at 300 K, without spin–orbit coupling. The plasma frequency is Drude's, unscreened. All electrons are taken to have one mean free path λ, which isn't calculated. Correlations that make electrons heavier are left out."], "structure": {"cell": {"a": 3.092, "c": 20.69}, "sites": [["Ti", "3a", 0, 0, 0], ["Ti", "3a", 0, 0, 0.2239], ["Sn", "3a", 0, 0, 0.4444], ["N", "3a", 0, 0, 0.6129]], "relaxed_in": "r²SCAN", "starting_structure": "a calculated one from the Alexandria database"}, "values": {"plasma_frequency_eV": 4.5, "rms_fermi_velocity_1e5_m_per_s": 4.55, "resistivity_times_mean_free_path_1e-16_ohm_m2": 12.6, "lowest_plasma_frequency_eV": 2.61, "highest_plasma_frequency_eV": 5.2, "resistivity_times_mean_free_path_along_best_axis_1e-16_ohm_m2": 9.71, "resistivity_times_mean_free_path_along_worst_axis_1e-16_ohm_m2": 31.9}, "ground_state": {"method": "r²SCAN", "program": "dft", "energy_above_hull_meV_per_atom": 30, "magnetic_order": "none"}, "notes_on_the_results": {"notes": ["The plasma frequency is 5.20 eV in the ab plane and 2.61 along c, with a root mean square of 4.50. On their own k-mesh, these sums have 0.54 states per eV and atom at the Fermi level.", "The resistivity times λ is 9.71 × 10⁻¹⁶ Ω m² in the ab plane and 31.9 along c, with a harmonic mean of 12.6.", "The remaining notes are on the crystal's structure and ground state.", "Another structure of this formula, one from OQMD in space group P6_3/mmc, lies 20 meV per atom below the crystal."]}, "run_times": {"this_property": ["r²SCAN single point with band energies, 3 runs (4 atoms, 800 k-points): from 10 s (bands at 144 k-points) to 18 s (bands at 438 k-points) on 4 vCPUs (Intel Xeon), summing to 43 s.", "BoltzTraP2, band interpolation and Boltzmann transport, 2 runs (4 atoms, 4 bands): 6 s (438 irreducible k-points) and 7 s (144 irreducible k-points) on 4 vCPUs (Intel Xeon).", "Together these used 3.7 vCPU-minutes."]}}